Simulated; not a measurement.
{"formula": "Rb2HgZr3O8", "space_group": "R3m", "property": "relaxed structure and formation energy", "method": {"name": "r²SCAN", "program": "dft", "known_error": "On oxides and halides in our tests, it missed measured formation enthalpies by 0.07 eV per atom and volumes by 1% on average. Its competing phases and elements may have used any of our builds. Put on one zero, their energies agreed within 0.13 meV per atom in nine of ten, but about one magnetic run in fifty ended in another state."}, "notes": ["A learned potential took the relaxation's first steps, and DFT finished it. No distortion of lower symmetry was looked for, except any that an order of spins or orbitals brings, so the crystal may be unstable against one.", "The values with spin–orbit coupling rest on a further run, with no atom moved. All the others leave it out.", "The hull is built from a list of measured and predicted phases of these elements, in the same method. Most of those were relaxed by a learned potential and then loosely by DFT, which in a few left the potential's cell as it was.", "In our tests the cohesive energies of 22 transition metals missed by 0.4 eV per atom on average, and a compound carries its elements' errors in proportion.", "A label such as Rb1 counts that element's sites, in the structure's order.", "Our list of phases has no other structure of this formula, so none was compared.", "The gap in r²SCAN is typically 20 to 30% too narrow, by our tests."], "structure": {"cell": {"a": 6.575, "c": 20.355}, "sites": [["Rb", "3a", 0, 0, 0], ["Rb", "3a", 0, 0, 0.3609], ["Hg", "3a", 0, 0, 0.5581], ["Zr", "9b", 0.1688, 0.8312, 0.8308], ["O", "3a", 0, 0, 0.2191], ["O", "3a", 0, 0, 0.7823], ["O", "9b", 0.1504, 0.8496, 0.1158], ["O", "9b", 0.1882, 0.8118, 0.5557]], "relaxed_in": "r²SCAN", "before_relaxation": {"source": "a calculated one from the Alexandria database", "space_group": "R3m", "cell": {"a": 6.65, "c": 20.605}, "sites": [["Rb", "3a", 0, 0, 0], ["Rb", "3a", 0, 0, 0.3622], ["Hg", "3a", 0, 0, 0.5608], ["Zr", "9b", 0.1692, 0.8308, 0.8309], ["O", "3a", 0, 0, 0.2196], ["O", "3a", 0, 0, 0.7826], ["O", "9b", 0.15, 0.85, 0.1156], ["O", "9b", 0.1884, 0.8116, 0.5564]]}}, "values": {"formation_energy_eV_per_atom": -2.739, "energy_above_hull_meV_per_atom": 83, "cohesive_energy_eV_per_atom": 5.72, "band_gap_eV": 2.86, "gap_is_direct": false, "least_direct_gap_eV": 2.88, "density_g_per_cm3": 5.05, "volume_Å3_per_atom": 18.14, "magnetic_order": "none", "formation_energy_with_spin_orbit_eV_per_atom": -2.74, "band_gap_with_spin_orbit_eV": 2.77, "least_direct_gap_with_spin_orbit_eV": 2.79, "dimensions_of_bonding": 3, "is_polar": true, "nearest_neighbours_Å": {"Zr–O": 2.05, "Hg–O": 2.14, "Rb–O": 2.75}, "neighbours": {"Rb1": "6 O (3 at 2.80 and 3 at 2.91 Å)", "Rb2": "4 O (3 at 2.75 and 1 at 2.89 Å) [RbO₄, with angles of 82 and 131°]", "Hg": "3 O at 2.14 Å [HgO₃ trigonal plane]", "Zr": "6 O (2 at 2.05, 3 at 2.16 and 1 at 2.18 Å) [ZrO₆ octahedron, angles 78 to 103°]", "O1": "3 Zr at 2.18 Å and 1 Rb at 2.89 Å", "O2": "3 Zr at 2.16 Å", "O3": "2 Zr at 2.05 Å (105° apart) and 2 Rb at 2.75 and 2.91 Å", "O4": "1 Hg at 2.14 Å, 2 Zr at 2.16 Å and 1 Rb at 2.80 Å"}, "shortest_distances_of_other_pairs_Å": {"Zr–Zr": 3.24, "Hg–Zr": 3.51, "Rb–Zr": 3.83, "Rb–Rb": 3.84}, "lowest_mixture_of_other_formulas": [{"formula": "Rb4Zr5O12", "space_group": "P-3m1", "share_of_atoms": 0.75, "formation_energy_eV_per_atom": -3.152, "structure_is_by_analogy": true}, {"formula": "HgO", "space_group": "Pnma", "share_of_atoms": 0.143, "formation_energy_eV_per_atom": -0.403, "structure_is_from": "the Materials Project"}, {"formula": "ZrO2", "space_group": "P2_1/c", "share_of_atoms": 0.107, "formation_energy_eV_per_atom": -3.742, "structure_is_from": "the Materials Project"}], "energy_above_that_mixture_meV_per_atom": 83}, "notes_on_the_results": {"notes": ["Through its 3 O, Hg shares corners with 6 Zr. Through its 6 O, Zr shares edges with 4 Zr, and corners with 2 Hg. That count leaves out Rb.", "The formation energy is relative to bcc Rb, solid Hg, ω-Zr (lower in r²SCAN than its usual form) and O₂ molecules.", "No moments survive from a start with parallel spins.", "The band gap is indirect, from the zone-boundary point k = (0, 0, 1.5) to Γ. The least direct gap lies at Γ. Here k is in the reciprocal axes of the conventional cell."]}, "run_times": {"relaxation_and_ground_state": ["The learned potential PET-MAD, first guess at the structure, which DFT may not use (14 atoms): 12 s on 4 vCPUs (AMD EPYC).", "r²SCAN single point, 3 runs (14 atoms): from 10 s (25 k-points) to 21 s (196 k-points) on 4 vCPUs (Intel Xeon), summing to 50 s.", "r²SCAN relaxation (14 atoms, 50 k-points, 7 steps): 21 s on 4 vCPUs (Intel Xeon).", "r²SCAN single point with band energies, 2 runs (14 atoms, 50 k-points): 15 s (bands at 7 k-points) and 22 s (bands at 28 k-points) on 4 vCPUs (Intel Xeon).", "r²SCAN+SOC single point with band energies (14 atoms, 25 k-points, bands at 8 k-points): 15 s on 16 vCPUs (Intel Xeon).", "Together these used 12 vCPU-minutes."]}}